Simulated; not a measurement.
{"formula": "CaLaPt2", "space_group": "Amm2", "property": "relaxed structure and formation energy", "method": {"name": "r²SCAN", "program": "our DFT code", "known_error": "On alloys and other crystals with few anions or none in our tests, it missed measured formation enthalpies by 0.05 eV per atom and volumes by 1.5% on average. Its competing phases and elements may have used one too. Put on one zero, their energies agreed within 0.13 meV per atom in nine of ten, but about one magnetic run in fifty ended in another state."}, "notes": ["A learned potential took the relaxation's first steps, and DFT finished it. No distortion of lower symmetry was looked for, except any that an order of spins or orbitals brings, so the crystal may be unstable against one.", "The values with spin–orbit coupling rest on a further run, with no atom moved. All the others leave it out. In our tests on six compounds, our DFT code and VASP differed by 0.01 eV per atom on average in the coupling's effect on the formation energy.", "The hull is built from a list of measured and predicted phases of these elements, in the same method. Most of those were relaxed by a learned potential and then loosely by DFT, which in a few left the potential's cell as it was.", "In our tests the cohesive energies of 22 transition metals missed by 0.4 eV per atom on average, and a compound carries its elements' errors in proportion.", "The states at the Fermi level are averaged over about 0.1 eV.", "A label such as Pt1 counts that element's sites, in the structure's order.", "The formation energy is relative to fcc Ca, double hcp La and fcc Pt."], "values": {"formation_energy_eV_per_atom": -1.148, "energy_above_hull_meV_per_atom": 0, "cohesive_energy_eV_per_atom": 5.49, "band_gap_eV": 0.0, "states_at_fermi_level_per_eV_per_atom": 0.48, "unenhanced_sommerfeld_coefficient_mJ_per_K2_per_mol_of_atoms": 1.12, "density_g_per_cm3": 9.83, "volume_Å3_per_atom": 24.03, "magnetic_order": "none", "formation_energy_with_spin_orbit_eV_per_atom": -1.096, "band_gap_with_spin_orbit_eV": 0.0, "states_at_fermi_level_with_spin_orbit_per_eV_per_atom": 0.52, "dimensions_of_bonding": 3, "is_polar": true, "nearest_neighbours_Å": {"Pt–Pt": 2.86, "La–Pt": 2.98, "Ca–Pt": 3.04}, "neighbours": {"Ca": "7 Pt (5 at 3.04 and 2 at 3.12 Å)", "La": "7 Pt (1 at 2.98, 4 at 3.05 and 2 at 3.17 Å), 6 Ca (2 at 3.77 and 4 at 3.82 Å) and 2 La at 3.99 Å", "Pt1": "2 Pt at 2.86 Å, 3 Ca (1 at 3.04 and 2 at 3.12 Å) and 4 La at 3.05 Å", "Pt2": "2 Pt at 2.86 Å, 3 La (1 at 2.98 and 2 at 3.17 Å) and 4 Ca at 3.04 Å"}, "shortest_distances_of_other_pairs_Å": {"Ca–Ca": 3.99}, "lowest_mixture_of_other_formulas": [{"formula": "CaPt", "space_group": "P6_3/mmc", "share_of_atoms": 0.5, "formation_energy_eV_per_atom": -0.971, "structure_is_by_analogy": true}, {"formula": "LaPt", "space_group": "Cmcm", "share_of_atoms": 0.5, "formation_energy_eV_per_atom": -1.273, "structure_is_from": "the Materials Project"}], "energy_above_that_mixture_meV_per_atom": -26}, "structure": {"cell": {"a": 4.428, "b": 3.989, "c": 10.883}, "sites": [["Ca", "2a", 0, 0, 0], ["La", "2b", 0.5, 0, 0.28], ["Pt", "2a", 0, 0, 0.7208], ["Pt", "2b", 0.5, 0, 0.5541]], "relaxed_in": "r²SCAN", "before_relaxation": {"source": "a calculated one from the Alexandria database", "space_group": "Amm2", "cell": {"a": 4.467, "b": 3.982, "c": 10.938}, "sites": [["Ca", "2a", 0, 0, 0], ["La", "2b", 0.5, 0, 0.2787], ["Pt", "2a", 0, 0, 0.7224], ["Pt", "2b", 0.5, 0, 0.5544]]}}, "notes_on_the_results": {"notes": ["Learned potentials relaxed some other structures of this formula and put them higher, and DFT didn't calculate them. The nearest is in space group Fm-3m, and is estimated to lie about 60 meV per atom higher.", "The relaxed crystal is itself among the listed phases, one from Alexandria.", "No lower state came from starting with parallel or opposed spins."]}, "run_times": {"relaxation_and_ground_state": ["The learned potential PET-MAD, first guess at the structure, which DFT may not use (4 atoms): 12 s on 4 vCPUs (AMD EPYC).", "Our DFT code, r²SCAN single point, 8 runs: from 8 s (4 atoms, 320 k-points, light settings) to 37 s (8 atoms, 160 k-points, spin-polarised, light settings) on 4 vCPUs (AMD EPYC), summing to 2.4 min.", "Our DFT code, r²SCAN single point, 2 runs (8 atoms, 192 k-points, spin-polarised, light settings): 14 to 15 s each on 16 vCPUs (AMD EPYC).", "Our DFT code, r²SCAN relaxation (4 atoms, 420 k-points, 5 steps): 20 s on 4 vCPUs (AMD EPYC).", "Our DFT code, r²SCAN relaxation (4 atoms, 2,160 k-points, 5 steps): 29 s on 16 vCPUs (AMD EPYC).", "Our DFT code, r²SCAN single point with band energies (4 atoms, 480 k-points, bands at 358 k-points): 22 s on 4 vCPUs (AMD EPYC).", "Our DFT code, r²SCAN single point with density of states (4 atoms, 1,755 k-points): 36 s on 4 vCPUs (AMD EPYC).", "Our DFT code, r²SCAN+SOC single point with density of states (4 atoms, 1,755 k-points): 36 s on 16 vCPUs (AMD EPYC).", "Together these used 41 vCPU-minutes."]}}